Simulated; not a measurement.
{"material": "amorphous As₂₄Se₆₈Te₈", "family": "selector and phase-change alloys", "design": {"base": "Se", "second": "As", "second_percent": 24, "third": "Te", "third_percent": 8, "fourth": null, "fourth_percent": 0}, "nominal_atomic_percent": {"As": 24.0, "Se": 68.0, "Te": 8.0}, "method": "One cell of this glass, which learned potentials quenched from the melt and DFT then relaxed. One cell's values scatter about the glass's. The melts were cooled under a load, which was chosen to bring six trial glasses near their measured densities. So fast a quench leaves more disorder than a real glass has, and the composition may really crystallise or unmix. VASP then calculated the cells in r²SCAN+rVV10 at one k-point, without spin. A learned potential proposes how the ions follow a strain or a field, and directions in which it slides are pinned. That can leave one cell's modulus a fifth too high. The moduli are Voigt's averages, an upper bound. Neighbours are counted within 0.4 Å of the sum of their covalent radii but not across four-membered rings, and their means are over the atoms. The mean bond length averages each kind of bond's median. The formation energy is from the elements' crystals and molecules, with no correction. The electrons' responses are plain r²SCAN's. The spectrum is of independent electrons on a finer mesh, with the empty bands raised by HSE06's shift. Tauc's line is fitted where α is 100,000 to 400,000 per cm. The index is at 1550 nm, from that spectrum alone. The index leaves out the defects' absorption, below the Tauc gap or under 0.25 eV in r²SCAN. A nearly gapless cell's index can be a fifth from the others'.", "check_against_measurements": {"summary": "Against measurements on chalcogenide films and glasses, this method's mean error, and its root-mean-square error in a change, were: density 3% low and 4% (32 cases, and 1 with no value); Young's modulus 14% low and 20% (32 cases); index 7% high and 11% (18 cases); dielectric constant κ 4% high and 24% (8 cases, and 2 with no value); Tauc gap 22% low and 29% (27 cases). Over amorphous materials of all sorts, they were 1% high and 2% for 50 bond lengths, and 1% high and 13% for 53 coordination numbers. Between like materials the Tauc gap did no better than predicting no change. There were too few cases to judge dielectric constant κ. No formation energy or thermal conductivity was compared.", "properties": {"density": {"bar": "met", "least_change_taken_as_resolved": "10%"}, "Young's modulus": {"bar": "missed, with an error in a change of 20%, against a bar of 13% and 44% for predicting no change", "least_change_taken_as_resolved": "22%"}, "refractive index": {"bar": "missed, with an error in a change of 11%, against a bar of 3.5% and 22% for predicting no change", "least_change_taken_as_resolved": "13%"}, "mean bond length": {"bar": "missed, with an error in a change of 2.7% among films, against a bar of 2% and 22% for predicting no change", "least_change_taken_as_resolved": "4%"}, "mean coordination number": {"bar": "missed, with an error in a change of 13% (15% among films), against a bar of 10% and 69% for predicting no change", "least_change_taken_as_resolved": "17%"}}, "failed": {"Tauc gap, between like materials": "an error in a change of 29%, against a bar of 9% and 24% for predicting no change"}}, "atoms_in_the_cell": {"As": 24, "Se": 68, "Te": 8}, "density_g_per_cm3": 4.625, "youngs_modulus_gpa": 16.462, "mean_coordination": 2.28, "mean_bond_length_angstrom": 2.453, "formation_energy_ev_per_atom": 0.029, "refractive_index": 3.107, "tauc_gap_ev": 1.238, "bulk_modulus_gpa": 13.594, "shear_modulus_gpa": 6.34, "hse06_gap_between_levels_at_gamma_ev": 0.316, "failures": ["It gave no response to a field. Its gap in r²SCAN is under 0.25 eV, which is too narrow for a finite field."], "structure_from_the_learned_potential": {"cubic_cell_side_angstrom": 14.309, "positions_angstrom": {"As": [[9.487, 1.86, 3.891], [8.503, 0.605, 1.011], [11.0, 8.042, 0.498], [8.131, 5.354, 10.883], [10.058, 4.99, 4.603], [10.326, 2.457, 8.451], [3.432, 0.577, 6.43], [10.463, 11.564, 5.001], [1.227, 11.184, 7.896], [3.06, 13.387, 2.836], [0.381, 1.156, 0.45], [2.12, 4.244, 7.285], [12.249, 9.286, 8.946], [11.977, 12.319, 10.013], [3.975, 1.562, 9.72], [6.774, 2.771, 12.916], [13.328, 2.829, 10.169], [12.335, 3.561, 1.938], [5.481, 2.297, 4.337], [7.88, 13.521, 12.309], [5.738, 4.97, 1.97], [8.886, 14.018, 6.271], [1.158, 4.678, 3.583], [4.453, 7.253, 8.852]], "Se": [[7.799, 7.709, 10.251], [14.284, 6.545, 11.85], [4.163, 11.176, 5.552], [2.589, 13.862, 9.826], [3.67, 10.623, 7.773], [9.591, 8.74, 4.171], [10.264, 5.782, 11.944], [1.136, 9.355, 6.323], [5.282, 4.693, 4.35], [3.264, 4.687, 11.089], [3.784, 2.58, 11.95], [1.995, 6.91, 4.046], [2.825, 7.404, 1.886], [6.154, 8.543, 3.174], [8.435, 4.65, 6.368], [10.511, 8.33, 7.541], [6.952, 10.056, 13.107], [3.837, 6.952, 6.634], [10.033, 4.858, 8.069], [8.746, 12.349, 8.03], [9.954, 13.645, 9.554], [13.983, 1.891, 2.628], [13.514, 13.341, 0.113], [7.321, 2.336, 10.324], [3.012, 11.161, 1.875], [13.335, 9.07, 5.292], [9.434, 7.767, 13.017], [0.444, 11.193, 11.568], [1.08, 9.686, 9.933], [12.258, 7.265, 6.388], [13.713, 6.054, 9.612], [7.269, 7.927, 1.202], [3.309, 9.274, 13.077], [1.441, 6.375, 8.367], [10.611, 0.67, 2.15], [10.809, 2.693, 10.781], [12.43, 3.742, 13.829], [10.857, 10.273, 10.625], [7.638, 7.45, 4.619], [5.313, 8.873, 11.896], [3.496, 5.321, 1.028], [2.626, 0.472, 0.86], [3.077, 1.803, 4.408], [0.638, 13.208, 3.795], [0.188, 4.317, 5.756], [3.898, 12.024, 10.495], [11.339, 2.925, 4.98], [6.093, 0.361, 10.164], [8.862, 3.964, 2.784], [11.211, 13.851, 5.616], [7.682, 11.387, 11.286], [1.389, 2.447, 8.708], [6.745, 7.577, 8.169], [9.061, 2.346, 13.765], [12.518, 11.413, 7.795], [5.51, 2.814, 1.063], [6.752, 5.178, 12.85], [13.425, 5.58, 2.643], [13.981, 0.665, 11.145], [8.218, 12.438, 4.571], [5.821, 1.921, 6.662], [12.441, 9.604, 13.773], [5.199, 13.289, 5.864], [4.929, 4.902, 9.413], [12.669, 2.169, 7.96], [1.22, 13.539, 6.049], [11.375, 11.227, 2.804], [9.263, 12.882, 14.181]], "Te": [[9.251, 9.724, 1.762], [11.985, 0.084, 12.642], [0.269, 8.573, 0.505], [5.739, 12.771, 1.739], [2.719, 11.768, 12.839], [0.465, 4.385, 13.085], [0.516, 10.585, 2.515], [5.518, 13.849, 13.532]]}}, "structure_relaxed_by_dft": {"cubic_cell_side_angstrom": 14.326, "positions_angstrom": {"As": [[9.559, 1.967, 3.925], [8.64, 0.607, 1.104], [11.099, 8.171, 0.706], [8.198, 5.435, 11.072], [9.71, 5.063, 4.757], [10.278, 2.332, 8.462], [3.104, 0.388, 6.247], [10.343, 11.698, 4.983], [1.138, 11.089, 7.782], [3.241, 13.534, 2.632], [0.437, 1.216, 0.27], [2.183, 4.137, 7.256], [12.222, 9.169, 8.683], [11.822, 12.272, 9.83], [4.026, 1.613, 9.663], [6.776, 2.773, 12.988], [13.244, 2.796, 10.235], [12.505, 3.695, 1.854], [5.295, 2.263, 4.466], [8.063, 13.53, 12.384], [5.867, 4.838, 2.029], [8.569, 14.021, 6.243], [1.336, 4.868, 3.556], [4.555, 7.291, 8.921]], "Se": [[7.862, 7.802, 10.466], [14.244, 6.87, 11.78], [3.927, 10.969, 5.403], [2.665, 13.914, 9.562], [3.528, 10.46, 7.662], [9.64, 8.892, 4.445], [10.344, 5.802, 12.139], [0.971, 9.024, 6.477], [5.25, 4.647, 4.426], [3.222, 4.751, 11.057], [3.699, 2.643, 11.912], [2.246, 7.127, 3.919], [3.117, 7.468, 1.719], [6.198, 8.295, 3.325], [8.109, 4.348, 6.479], [10.41, 8.097, 7.423], [6.932, 10.062, 13.16], [3.984, 6.804, 6.705], [9.769, 4.674, 8.112], [8.488, 12.222, 7.901], [9.65, 13.423, 9.529], [14.178, 2.001, 2.483], [13.631, 13.383, 0.055], [7.386, 2.427, 10.393], [3.889, 11.289, 1.898], [13.257, 8.598, 5.323], [9.552, 7.803, 13.237], [0.233, 11.353, 11.4], [0.89, 9.764, 9.852], [12.174, 6.822, 6.462], [13.83, 6.042, 9.616], [7.457, 7.698, 1.411], [3.235, 9.372, 13.0], [1.621, 6.247, 8.469], [10.762, 0.822, 2.188], [10.771, 2.566, 10.813], [12.808, 3.818, 13.749], [11.055, 10.094, 10.565], [7.771, 7.489, 4.872], [5.254, 9.022, 11.852], [3.654, 5.318, 0.992], [2.698, 0.482, 0.601], [2.901, 1.774, 4.269], [0.677, 13.003, 3.228], [0.3, 4.466, 5.709], [3.872, 12.151, 10.536], [11.307, 3.183, 4.997], [6.162, 0.444, 10.234], [8.872, 4.074, 2.733], [10.931, 14.051, 5.73], [7.952, 11.313, 11.448], [1.42, 2.427, 8.703], [6.902, 7.598, 8.347], [9.066, 2.355, 13.842], [12.311, 11.35, 7.629], [5.581, 2.678, 1.194], [6.792, 5.209, 13.021], [13.603, 5.707, 2.607], [13.963, 0.616, 11.066], [8.052, 12.463, 4.47], [5.314, 1.759, 6.81], [12.345, 9.982, 14.088], [4.881, 13.115, 5.687], [5.092, 5.001, 9.619], [12.674, 2.292, 7.981], [0.827, 13.444, 5.511], [11.354, 11.349, 2.873], [9.398, 12.896, 14.304]], "Te": [[9.228, 9.684, 1.973], [12.0, 0.039, 12.626], [0.374, 9.443, 0.628], [5.953, 12.834, 1.736], [2.462, 11.836, 12.705], [0.701, 4.954, 13.251], [0.831, 10.31, 3.178], [5.688, 13.882, 13.461]]}}, "run_times": ["melt and quench on a learned NEP in LAMMPS, and an anneal on PET-MAD-S 1.6, 6 runs (100 atoms): 1,035 to 1,100 s each on 4 vCPUs (AMD EPYC).", "r²SCAN+rVV10 relaxation in VASP, 6 runs (100 atoms): 497 to 1,944 s each on 16 vCPUs (AMD EPYC).", "r²SCAN response to a field in VASP, 2 runs (100 atoms): 1,386 to 1,712 s each on 16 vCPUs (AMD EPYC).", "r²SCAN+rVV10 force constants in VASP, 2 runs (100 atoms): 556 to 780 s each on 16 vCPUs (AMD EPYC).", "r²SCAN+rVV10 elastic constants in VASP, 6 runs (100 atoms): 707 to 1,522 s each on 16 vCPUs (AMD EPYC, Intel Xeon).", "HSE06 levels in VASP, 4 runs (100 atoms): 188 to 476 s each on 16 vCPUs (AMD EPYC, Intel Xeon).", "r²SCAN optical spectrum in VASP, 4 runs (100 atoms): 410 to 872 s each on 16 vCPUs (AMD EPYC).", "r²SCAN response to a field in VASP, with no result, 2 runs: 66 to 108 s each on 16 vCPUs (AMD EPYC)."]}